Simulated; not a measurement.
{"formula": "Rb2PdBrCl3", "space_group": "Amm2", "property": "spin–orbit splittings at the band edges", "method": {"name": "r²SCAN with spin–orbit coupling", "program": "dft", "known_error": "In our tests on 11 semiconductors with no atom heavier than tellurium, r²SCAN's split-off energies were typically 5% under the measured ones (in Carrier and Wei, arXiv:cond-mat/0403409), while its gaps are usually too narrow, and its spin splittings have had only one test against measurement (Sakano et al., arXiv:1205.3005)."}, "notes": ["The bands, and so the gap, were made self-consistent with spin–orbit coupling, with no atom moved.", "Coordinates of k are in the reciprocal axes of the conventional cell.", "The remaining notes are on the crystal's structure and ground state.", "In our tests on compounds of Rh, Ir, Pd, Pt or Au with oxygen or a halogen, the gap in r²SCAN+rVV10 was typically 30 to 50% narrower than HSE06's, which may itself be too wide."], "values": {"r²SCAN_gap_without_the_coupling_eV": 1.7, "r²SCAN_gap_with_the_coupling_eV": 1.63, "valence_top_at": "zone-boundary point k = (0, 1, 0)", "conduction_bottom_at": "zone-boundary point k = (0, 1, 0)", "valence_split_off_energy_eV": 0.23, "valence_spin_splitting_meV": 0, "valence_spin_splitting_coefficient_α_eV_Å": "under 0.05", "conduction_spin_splitting_meV": 0, "conduction_spin_splitting_coefficient_α_eV_Å": "under 0.05"}, "structure": {"cell": {"a": 4.307, "b": 10.518, "c": 9.992}, "sites": [["Rb", "4d", 0, 0.2399, 0], ["Pd", "2b", 0.5, 0, 0.252], ["Br", "2b", 0.5, 0, 0.4965], ["Cl", "2b", 0.5, 0, 0.0181], ["Cl", "4e", 0.5, 0.2204, 0.2514]], "relaxed_in": "r²SCAN+rVV10", "starting_structure": "a calculated one from the Open Quantum Materials Database"}, "ground_state": {"method": "r²SCAN+rVV10", "program": "dft", "energy_above_hull_meV_per_atom": 1, "magnetic_order": "none"}, "notes_on_the_results": {"notes": ["Without the coupling, the valence edge at the zone-boundary point k = (0, 1, 0) has three levels within 264 meV. With it, the second pair of levels there lies 187 meV lower than the first, and the third 391 meV lower. That fits one threefold level which the crystal field has split, with a split-off energy of 230 meV, though the levels' orbitals weren't examined.", "Without the coupling, the conduction edge isn't a threefold level that lies clear of the other bands, so it gets no split-off energy.", "Spins at the valence edge: the band's two branches lie within 1 meV of each other. Near the zone-boundary point k = (0, 1, 0) they have no splitting that is linear in k, or one with a coefficient under 0.05 eV Å. The fit gives about 0.034, which is too small to be resolved here.", "Spins at the conduction edge: the band's two branches lie within 1 meV of each other. Near the zone-boundary point k = (0, 1, 0) they have no splitting that is linear in k, or one with a coefficient under 0.05 eV Å. The fit gives about 0.005, which is too small to be resolved here."]}, "run_times": {"this_property": ["r²SCAN single point, 2 runs (7 atoms): 5 s (48 k-points) and 21 s (168 k-points) on 4 vCPUs.", "r²SCAN single point with band energies, 2 runs (7 atoms, 48 k-points): 8 s (bands at 10 k-points) and 21 s (bands at 68 k-points) on 4 vCPUs (Intel Xeon).", "r²SCAN+SOC single point with band energies (7 atoms, 48 k-points, with a search for the band edges over many further k-points): 38 s on 16 vCPUs (Intel Xeon).", "Together these used 14 vCPU-minutes."]}}